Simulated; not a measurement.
{"formula": "Ba2Hg3Pd7O14", "space_group": "C2/m", "property": "magnetic moments under pressure", "method": {"name": "r²SCAN, from cells of slightly less and more volume with the shape and atoms relaxed, at 0 K", "program": "dft", "known_error": "In our tests of r²SCAN on three strongly magnetic metals, the net moment's fall with pressure was within 12% of the measured one in two of them, but three times too small in YFe₂, and in 29 crystals whose d ln m/d ln V was 1 or more, another meta-GGA found no magnetic order in half, and typically differed by a factor of two in the rest."}, "notes": ["The values leave out spin–orbit coupling.", "The remaining notes are on the crystal's structure and ground state.", "Without a U, r²SCAN can turn an insulating oxide or halide with moments into a metal.", "r²SCAN can give a metal moments that are too large, or that the real one lacks, and can choose the wrong order."], "structure": {"cell": {"a": 10.615, "b": 6.285, "c": 10.943, "beta": 90.62}, "sites": [["Ba", "4i", 0.4935, 0, 0.2058], ["Hg", "2a", 0, 0, 0], ["Hg", "4i", 0.1755, 0, 0.6955], ["Pd", "2c", 0, 0, 0.5], ["Pd", "4e", 0.25, 0.25, 0], ["Pd", "4f", 0.25, 0.25, 0.5], ["Pd", "4i", 0.1687, 0, 0.2786], ["O", "4i", 0.0077, 0, 0.185], ["O", "4i", 0.3128, 0, 0.401], ["O", "4i", 0.3629, 0, 0.9914], ["O", "8j", 0.0924, 0.2152, 0.3962], ["O", "8j", 0.2527, 0.2288, 0.1843]], "relaxed_in": "r²SCAN", "starting_structure": "a measured one from the Crystallography Open Database"}, "values": {"log_moment_slope_with_log_volume": null, "hydrostatic_bulk_modulus_GPa": 93.6}, "ground_state": {"method": "r²SCAN", "program": "dft", "energy_above_hull_meV_per_atom": 0, "magnetic_order": "ferromagnetic"}, "notes_on_the_results": {"notes": ["With 2% less and more volume (steps of 0.02 in ln V), and the shape and atoms relaxed, in the same magnetic order, the pressure changes by +1.98 and −1.76 GPa, which is a bulk modulus of 93.6 GPa. Each 1% of volume changes a by 0.43%, b by 0.61% and c by −0.03%, and the angles too.", "The moments are too weak for a slope, at 0.015 μB per atom. From the squeezed cell to the stretched one, the integral of the spin density's size is 0.014, 0.015 and 0.015 μB per atom."]}, "run_times": {"this_property": ["r²SCAN relaxation in a fixed cell, 7 runs (26 atoms, 256 k-points, spin-polarised): from 2.2 min to 3.8 min (both of those: 4 steps) on 16 vCPUs (AMD EPYC), summing to 19 min."]}}